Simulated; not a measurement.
{"formula": "ZrTiCo4", "space_group": "F-43m", "property": "magnetocrystalline anisotropy and orbital moments", "method": {"name": "r²SCAN with spin–orbit coupling, by second variation with a local stand-in for r²SCAN's exchange–correlation kernel in the spins' response", "program": "dft", "known_error": "We haven't tested its orbital moments against measurements."}, "notes": ["Orbital moments are means over a site's atoms, within atomic spheres, in second variation, and positive where parallel to the atom's spin.", "The finest k-mesh has 512 points, with 56 empty bands and a smearing of 0.1 eV.", "The remaining notes are on the crystal's structure and ground state.", "r²SCAN puts the magnetic metals Cr, Fe and Co too low in energy beside many of their compounds, so one that has been made can seem unstable, most of all where that element is among its competing phases.", "r²SCAN can give a metal moments that are too large, or that the real one lacks, and can choose the wrong order."], "structure": {"cell": {"a": 6.824}, "sites": [["Zr", "4a", 0, 0, 0], ["Ti", "4c", 0.25, 0.25, 0.25], ["Co", "16e", 0.6248, 0.6248, 0.6248]], "relaxed_in": "r²SCAN", "starting_structure": "a calculated one from the Alexandria database"}, "values": {"anisotropy_constant_MJ_per_m3": null, "spin_magnetisation_T": 0.6, "orbital_moments_μB": {"spins along a": {"Zr": -0.014, "Ti": -0.03, "Co": 0.074}}}, "ground_state": {"method": "r²SCAN", "program": "dft", "energy_above_hull_meV_per_atom": 63, "magnetic_order": "ferrimagnetic"}, "notes_on_the_results": {"notes": ["Spin–orbit coupling is added to the collinear state by second variation. In r²SCAN the spin moments within atomic spheres are Zr −0.34, Ti −0.71, Co 1.48 μB.", "The crystal and its order are cubic, so to second order in the coupling no direction is favoured. The fourth-order constant that is left isn't calculated. In a metal it is usually some hundredths of a MJ/m³, but can be much more where an atom has a large orbital moment."]}, "run_times": {"this_property": ["r²SCAN single point with force-theorem magnetic anisotropy (6 atoms, 8×8×8 k-mesh, spin-polarised): 42 s on 4 vCPUs (AMD EPYC)."]}}